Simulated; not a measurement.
{"formula": "Cs3TcF7", "space_group": "P4/mbm", "property": "electric field gradients and quadrupole couplings", "method": {"name": "r²SCAN", "program": "dft", "known_error": "In our tests on 74 crystals, none a known magnet or with a U, 83 quadrupole couplings lay typically 10% from the measured ones, but small ones can be far off, and in four salts with nearly degenerate d orbitals Fe's Mössbauer splittings were mostly 1.6 to 3 times too large."}, "notes": ["The gradients are for atoms at rest. Vzz is the tensor's principal value of largest size. A coupling is the size of eQVzz/h, for the isotope's tabulated quadrupole moment Q (Stone, IAEA, INDC(NDS)-0833, 2021). A site's number counts its element's sites in the structure's order.", "The gradients are those of the magnetic state, whose order, uneven filling of the orbitals or slight distortion can give a site a gradient or an asymmetry that the structure's symmetry forbids. Where it makes a site's atoms differ, the largest is given. An NQR line leaves out the hyperfine field of that order, which would split it.", "The remaining notes are on the crystal's structure and ground state.", "r²SCAN can choose the wrong magnetic order, or give one to a crystal that really has none."], "caution": "The crystal's structure or ground state is in some doubt; see the notes after the results.", "structure": {"cell": {"a": 8.466, "c": 6.357}, "sites": [["Cs", "2a", 0, 0, 0], ["Cs", "4h", 0.1901, 0.6901, 0.5], ["Tc", "2d", 0, 0.5, 0], ["F", "2b", 0, 0, 0.5], ["F", "4g", 0.1621, 0.6621, 0], ["F", "8k", 0.3873, 0.8873, 0.2196]], "relaxed_in": "r²SCAN", "starting_structure": "a calculated one from the Alexandria database"}, "values": {"sites": {"Cs1": {"Vzz_1e21_V_per_m2": -2.74, "asymmetry": 0.0, "Vzz_axis": "along c (towards a neighbouring F)", "isotope": "133Cs", "quadrupole_coupling_size_MHz": 0.227, "highest_NQR_line_MHz": 0.049}, "Cs2": {"Vzz_1e21_V_per_m2": -2.04, "asymmetry": 0.17, "Vzz_axis": "at right angles to c", "isotope": "133Cs", "quadrupole_coupling_size_MHz": 0.169, "highest_NQR_line_MHz": 0.036}, "Tc": {"Vzz_1e21_V_per_m2": 0.93, "asymmetry": 0.25, "isotope": "99Tc", "quadrupole_coupling_size_MHz": 2.89, "highest_NQR_line_MHz": 0.479}, "F1": {"Vzz_1e21_V_per_m2": 0.56, "asymmetry": 0.0}, "F2": {"Vzz_1e21_V_per_m2": 9.66, "asymmetry": 0.03}, "F3": {"Vzz_1e21_V_per_m2": 10.1, "asymmetry": 0.08}}}, "ground_state": {"method": "r²SCAN", "program": "dft", "energy_above_hull_meV_per_atom": 0, "magnetic_order": "ferromagnetic", "kind_of_order_is_decided_in_this_method": false}, "notes_on_the_results": {"notes": ["The remaining notes are on the crystal's structure and ground state.", "The magnetic order is undecided, since the lowest states are too close to rank with confidence.", "The gap depends on the order: in r²SCAN and on the same k-points, another state, with opposed spins and no net moment, has a gap that is 0.07 eV wider.", "Without a U, the gap in r²SCAN of a compound with moments on an open d shell can be several times too narrow."]}, "run_times": {"this_property": ["r²SCAN single point with electric field gradients (22 atoms, 150 k-points, spin-polarised): 24 s on 16 vCPUs (Intel Xeon)."]}}